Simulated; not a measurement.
{"formula": "CrSb(PO4)2", "space_group": "P2_1/m", "property": "dielectric response", "method": {"name": "r²SCAN+U (U = 1 eV on Cr) finite displacements for the vibrations and the Born charges, by forces and Berry phases, and HSE06 perturbation theory for the electronic permittivity, at 0 K, in its magnetic order", "program": "dft", "known_error": "In our tests of this method on magnetic insulators in which HSE06 gave a value, most of them with a U, the electronic permittivity was typically 5% from the measured one (12 crystals, whose mean errors reached 10%), and the static one typically 7% (15, many measured at room temperature, whose mean errors reached 21%)."}, "notes": ["Perturbation theory here doesn't take r²SCAN with spin, so the electronic permittivity is HSE06's, on the same structure.", "The indices and the reflectance, at normal incidence, hold well below the gap and above the vibrations, and the polarisability is by Clausius and Mossotti's relation. A single permittivity is a mean over directions, and the single index and the reflectance follow from the mean electronic permittivity. The principal indices are listed lowest first, and the birefringence is their spread.", "Tensors have x along a and y in the plane of a and b, and a Born tensor is that of the atom at its site's listed position, with a row for each direction of the field. An element's sites are numbered in the structure's order.", "The listed frequencies are harmonic, at Γ and transverse, with each degenerate set given once. Stability away from Γ wasn't calculated.", "The values leave out spin–orbit coupling.", "The remaining notes are on the crystal's structure and ground state.", "In our tests on oxides, the gap in r²SCAN with a U missed measured ones by 0.5 eV on average, and was about as often too wide as too narrow.", "r²SCAN+U can choose the wrong magnetic order, or give one to a crystal that really has none."], "values": {"static_permittivity": 11.6, "electronic_permittivity": 3.43, "ionic_permittivity": 8.13, "refractive_index": 1.85, "principal_refractive_indices": [1.777, 1.884, 1.892], "birefringence": 0.115, "reflectance_below_the_gap": 0.089, "electronic_polarisability_Å3_per_formula_unit": 16.2, "static_permittivity_tensor": [[9.9, 0, -3.77], [0, 14.1, 0], [-3.77, 0, 10.6]], "electronic_permittivity_tensor": [[3.25, 0, -0.17], [0, 3.58, 0], [-0.17, 0, 3.46]], "born_charges_e": [{"site": "Cr", "mean": 3.49, "tensor": [[3.48, 0, 0.16], [0, 3.91, 0], [-0.48, 0, 3.06]]}, {"site": "Sb", "mean": 4.54, "tensor": [[3.97, 0, -0.76], [0, 4.83, 0], [-0.47, 0, 4.83]]}, {"site": "P1", "mean": 3.84, "tensor": [[3.42, 0, -0.03], [0, 3.49, 0], [-0.16, 0, 4.62]]}, {"site": "P2", "mean": 3.88, "tensor": [[3.62, 0, -0.49], [0, 3.6, 0], [0.14, 0, 4.43]]}, {"site": "O1", "mean": -1.84, "tensor": [[-2.51, 0, -0.94], [0, -1.05, 0], [-1.29, 0, -1.95]]}, {"site": "O2", "mean": -1.94, "tensor": [[-2.72, 0, 0.94], [0, -1.42, 0], [1.12, 0, -1.68]]}, {"site": "O3", "mean": -1.94, "tensor": [[-0.9, 0, 0.37], [0, -1.05, 0], [0.42, 0, -3.86]]}, {"site": "O4", "mean": -1.86, "tensor": [[-1.3, 0, 0.59], [0, -1.02, 0], [0.55, 0, -3.25]]}, {"site": "O5", "mean": -2.08, "tensor": [[-1.8, 0.51, -0.54], [0.78, -2.91, -0.31], [-0.45, -0.35, -1.53]]}, {"site": "O6", "mean": -2.01, "tensor": [[-1.73, -0.18, 0.62], [-0.31, -2.73, -0.36], [0.53, -0.37, -1.57]]}], "infrared_active_frequencies_cm-1": [119, 123, 165, 172, 180, 188, 195, 250, 259, 272, 299, 327, 346, 365, 372, 384, 444, 473, 500, 512, 524, 526, 563, 628, 663, 823, 874, 932, 955, 1004, 1053, 1132, 1279], "permittivity_that_each_adds": [2.43, 1.3, 0.2, 0.61, 0.09, 0.17, 0.08, 0.14, 0.07, 0.18, 0.06, 0.54, 0.32, 0.15, 0.07, 0.4, 0.02, 0.06, 0.09, 0.08, 0.13, 0.01, 0.01, 0.15, 0.04, 0.12, 0.05, 0.14, 0.02, 0.13, 0.06, 0.22, 0.02], "other_optical_frequencies_cm-1": [58, 79, 106, 147, 148, 174, 181, 198, 215, 224, 231, 265, 270, 271, 318, 354, 355, 371, 385, 437, 469, 491, 540, 542, 552, 576, 631, 667, 826, 882, 943, 961, 1006, 1049, 1087, 1214], "highest_polar_longitudinal_frequency_cm-1": 1315}, "structure": {"cell": {"a": 4.828, "b": 5.802, "c": 10.993, "beta": 100.65}, "sites": [["Cr", "2e", 0.0476, 0.25, 0.3037], ["Sb", "2e", 0.4941, 0.25, 0.7704], ["P", "2e", 0.5609, 0.25, 0.126], ["P", "2e", 0.8854, 0.25, 0.5706], ["O", "2e", 0.2082, 0.25, 0.6126], ["O", "2e", 0.2805, 0.25, 0.1702], ["O", "2e", 0.5434, 0.25, 0.9904], ["O", "2e", 0.8181, 0.25, 0.4305], ["O", "4f", 0.2469, 0.5461, 0.8062], ["O", "4f", 0.244, 0.537, 0.3744]], "relaxed_in": "r²SCAN+U (U = 1 eV on Cr)", "starting_structure": "a calculated one from the Materials Project"}, "ground_state": {"method": "r²SCAN+U", "program": "dft", "energy_above_hull_meV_per_atom": 83, "magnetic_order": "antiferromagnetic"}, "notes_on_the_results": {"notes": ["Of the 8.13 that the ions add to the mean permittivity, 2.43 comes from the vibration at 119 cm⁻¹ (kinetic energy 53% Sb, 29% O and 13% Cr) and 1.30 from that at 123 cm⁻¹ (47% Sb, 33% O and 11% P). The polar vibrations' mean frequency, weighted by what each adds and taken over inverse squares, is 161 cm⁻¹.", "The lowest optical vibration's kinetic energy is 41% Sb, 32% O, 15% P and 12% Cr, and the highest one's 59% O and 41% P.", "The structure's symmetry forbids piezoelectricity.", "For comparison, the crystal was relaxed again and calculated wholly in PBEsol, with a U of 2.8 eV on Cr. Its volume there is 0.1% smaller. Its gap on the k-mesh is then 2.41 eV. That gives a mean electronic permittivity of 3.97 and a static one of 12.0, with the lowest vibration at 59 cm⁻¹. That relaxation, and any run in PBEsol with phonons or Berry phases, count in this record's times, but not in its values."]}, "run_times": {"this_property": ["r²SCAN+U finite-difference Γ-point phonons with their ground state (48 atoms, 32 k-points, spin-polarised): 44 min on 16 vCPUs (Intel Xeon).", "r²SCAN+U single point with Berry-phase polarisation, 45 runs (48 atoms, 45 k-points, spin-polarised): 20 s to 4.0 min each on 16 vCPUs (Intel Xeon), summing to 75 min.", "HSE06 single point (48 atoms, 12 k-points, spin-polarised): 88 s on 16 vCPUs (Intel Xeon).", "HSE06 DFPT permittivity and Born charges with their ground state (48 atoms, 12 k-points, further k-points of its own for the field's response, spin-polarised): 21 min on 32 vCPUs (Intel Xeon).", "PBEsol+U single point, 2 runs (48 atoms, spin-polarised): 12 s (16 k-points) and 36 s (72 k-points) on 16 vCPUs (Intel Xeon).", "PBEsol+U relaxation (48 atoms, 16 k-points, spin-polarised, 9 steps): 70 s on 16 vCPUs (Intel Xeon).", "PBEsol+U single point with band energies, 3 runs (48 atoms, 72 k-points, spin-polarised): from 51 s (bands at 8 k-points) to 79 s (bands at 29 k-points) on 16 vCPUs (Intel Xeon), summing to 3.5 min.", "PBEsol+U DFPT Γ-point phonons, permittivity and Born charges with their ground state (48 atoms, 32 k-points, further k-points of its own for the field's response, spin-polarised): 23 min on 16 vCPUs (Intel Xeon).", "Together these used 51 vCPU-hours."]}}